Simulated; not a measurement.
{"formula": "Pt3CuGa", "space_group": "C2/c", "property": "electric field gradients and quadrupole couplings", "method": {"name": "r²SCAN", "program": "dft", "known_error": "These runs use's own PAW data, which differ from the ground state's."}, "notes": ["The gradients are for atoms at rest. Vzz is the tensor's principal value of largest size. A coupling is the size of eQVzz/h, for the isotope's tabulated quadrupole moment Q (Stone, IAEA, INDC(NDS)-0833, 2021). A site's number counts its element's sites in the structure's order.", "Spin–orbit coupling is left out, which can move the gradients at and beside Pt. In our tests it moved some heavy elements' by next to nothing, and Bi's in Bi₂Se₃ by over half."], "caution": "Some of these results are doubtful; see the notes after them.", "values": {"sites": {"Pt1": {"Vzz_1e21_V_per_m2": 7.4, "asymmetry": 0.12, "Vzz_axis": "at 68° to its shortest bond (to Cu)"}, "Pt2": {"Vzz_1e21_V_per_m2": 14.6, "asymmetry": 0.5, "Vzz_axis": "at 51° to its shortest bond (to Ga)"}, "Pt3": {"Vzz_1e21_V_per_m2": 6.69, "asymmetry": 0.7, "Vzz_axis": "at 67° to its shortest bond (to Cu)"}, "Cu": {"Vzz_1e21_V_per_m2": 1.33, "asymmetry": 0.19, "isotope": "63Cu", "quadrupole_coupling_size_MHz": 7.09, "highest_NQR_line_MHz": 3.57}, "Ga": {"Vzz_1e21_V_per_m2": -2.55, "asymmetry": 0.27, "isotope": "69Ga", "quadrupole_coupling_size_MHz": 10.5, "highest_NQR_line_MHz": 5.33}}}, "structure": {"cell": {"a": 4.356, "b": 15.272, "c": 4.361, "beta": 99.89}, "sites": [["Pt", "4e", 0, 0.0588, 0.25], ["Pt", "4e", 0, 0.2496, 0.25], ["Pt", "4e", 0, 0.4387, 0.25], ["Cu", "4e", 0, 0.8493, 0.25], ["Ga", "4e", 0, 0.6517, 0.25]], "relaxed_in": "r²SCAN", "starting_structure": "a calculated one from the Alexandria database"}, "ground_state": {"method": "r²SCAN", "program": "dft", "energy_above_hull_meV_per_atom": 49, "magnetic_order": "none"}, "notes_on_the_results": {"notes": ["By Löwdin's projections in the DFT code, Pt1's d orbitals hold 9.07 electrons, and dxy + dx²−y² − (dxz + dyz)/2 − dz² is −0.02, with z along the axis of Vzz; Pt2's d orbitals hold 9.12 electrons, and dxy + dx²−y² − (dxz + dyz)/2 − dz² is −0.04, with z along the axis of Vzz; Pt3's d orbitals hold 9.09 electrons, and dxy + dx²−y² − (dxz + dyz)/2 − dz² is −0.02, with z along the axis of Vzz. These counts move charge from anions to cations, so they compare only between sites with like neighbours, and to about 0.03 electron. A positive imbalance makes Vzz more positive, but uneven p orbitals, which aren't counted, often outweigh it.", "The gradient at Pt1, Pt2 and Pt3 is what is left of large parts that cancel.", "At Cu and Ga, a coarser mesh of k-points may change the gradient by up to a quarter, or by 0.04 × 10²¹ V/m² where it is small.", "We haven't compared a gradient at Pt1, Pt2 and Pt3 with measurement, so the known error doesn't cover it."]}, "run_times": {"this_property": ["r²SCAN single point with electric field gradients (10 atoms, 2,880 k-points): 47 s on 16 vCPUs (Intel Xeon).", "r²SCAN single point with electric field gradients on a coarser k-mesh as a check (10 atoms, 1,440 k-points): 66 s on 16 vCPUs (Intel Xeon).", "r²SCAN single point (10 atoms, 675 k-points): 21 s on 16 vCPUs (AMD EPYC).", "Together these used 36 vCPU-minutes."]}}